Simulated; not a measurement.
{"formula": "Sr2Ca2As2O", "space_group": "I4/mmm", "property": "Seebeck coefficient against doping and temperature", "of": {"carriers": "electrons"}, "method": {"name": "Boltzmann equation at a constant relaxation time, on r²SCAN's bands with spin–orbit coupling and without rVV10", "program": "The DFT code and BoltzTraP2 26.3.1", "known_error": "In our only tests with gaps over 1 eV in r²SCAN, on three oxides and TiCoSb, whose gaps reach 2.2 eV, it fell short of all 14 measured coefficients, typically by a third. Our checks add no k-points between the lines that a note describes, so a value can occasionally be off by several times what they show, above all where many bands cross near an edge, as in a supercell."}, "notes": ["Each mass is that of one parabolic band with as many electrons and the same conductivity or Seebeck coefficient.", "The values without an axis are for grains of all orientations side by side.", "While one sign of carrier conducts, the coefficient depends on how the relaxation time changes with energy, and not on its length. The second set of values has scattering in proportion to the density of states, which in doped crystals missed measurements by more, nearly always falling short, and sometimes had the wrong sign.", "The highest power factor is sought among the dopings of 10¹⁷ to 10²¹ per cm³ that give the coefficient the carriers' own sign, and leave the Fermi level within 0.5 eV of the gap.", "Doping only moves the Fermi level in the static crystal's bands, which is crude at 10²¹ per cm³. Phonon drag and polarons are left out, and whether the crystal can be so doped or so heated isn't calculated.", "The remaining notes are on the crystal's structure and ground state.", "The gap in r²SCAN+rVV10 is typically 20 to 30% too narrow, by our tests."], "caution": "Some of these results are doubtful; see the notes after them.", "values": {"net_doping_per_cm3": [1e+18, 1e+19, 1e+20, 1e+21], "seebeck_coefficient_microvolt_per_K": {"300 K": [-354, -169, -50, null], "600 K": [-447, -254, -96, null], "900 K": [-504, -308, -136, null]}, "seebeck_coefficient_with_scattering_by_density_of_states_microvolt_per_K": {"300 K": [-305, -126, -21, null], "600 K": [-391, -199, -48, null], "900 K": [-442, -247, -75, null]}, "seebeck_coefficient_by_axis_microvolt_per_K": {"a": {"300 K": [-353, -169, -50, null], "600 K": [-447, -254, -97, null], "900 K": [-505, -310, -139, null]}, "c": {"300 K": [-357, -172, -49, null], "600 K": [-447, -253, -85, null], "900 K": [-492, -295, -109, null]}}, "conductivity_over_relaxation_time_1e18_per_ohm_m_s": {"300 K": [0.098, 0.96, 7.9, null], "600 K": [0.09, 0.88, 7.6, null], "900 K": [0.081, 0.8, 7.0, null]}, "conductivity_over_relaxation_time_by_axis_1e18_per_ohm_m_s": {"a": {"300 K": [0.13, 1.3, 11, null], "600 K": [0.12, 1.2, 10, null], "900 K": [0.11, 1.1, 9.6, null]}, "c": {"300 K": [0.027, 0.27, 2.3, null], "600 K": [0.026, 0.25, 2.1, null], "900 K": [0.023, 0.22, 1.8, null]}}, "undoped_seebeck_coefficient_microvolt_per_K": {"900 K": -335}, "undoped_seebeck_coefficient_with_scattering_by_density_of_states_microvolt_per_K": {"900 K": -720}, "undoped_seebeck_coefficient_by_axis_microvolt_per_K": {"a": {"900 K": -323}, "c": {"900 K": -466}}, "undoped_conductivity_over_relaxation_time_1e18_per_ohm_m_s": {"900 K": 0.0013}, "undoped_conductivity_over_relaxation_time_by_axis_1e18_per_ohm_m_s": {"a": {"900 K": 0.0018}, "c": {"900 K": 0.00033}}, "undoped_carriers_of_each_sign_per_cm3": {"900 K": 1.1e+16}, "fermi_level_above_the_conduction_band_bottom_eV": {"300 K": [-0.04, 0.03, 0.2, null], "600 K": [-0.14, -0.01, 0.19, null], "900 K": [-0.26, -0.08, 0.16, null]}, "conductivity_mass_in_electron_masses": {"300 K": [0.29, 0.29, 0.35, null], "600 K": [0.31, 0.32, 0.37, null], "900 K": [0.35, 0.35, 0.4, null]}, "seebeck_mass_in_electron_masses": {"300 K": [0.34, 0.34, 0.36, null], "600 K": [0.35, 0.35, 0.37, null], "900 K": [0.36, 0.36, 0.38, null]}, "highest_power_factor_over_relaxation_time_1e10_W_per_m_K2_s": {"300 K": 2.8, "600 K": 7.5, "900 K": 13}, "doping_at_that_power_factor_per_cm3": {"300 K": 2e+19, "600 K": 5e+19, "900 K": 9e+19}, "seebeck_coefficient_at_that_power_factor_microvolt_per_K": {"300 K": -135, "600 K": -140, "900 K": -143}, "gap_of_these_bands_eV": 1.38}, "structure": {"cell": {"a": 4.6, "c": 16.058}, "sites": [["Sr", "4e", 0, 0, 0.1702], ["Ca", "4c", 0, 0.5, 0], ["As", "4e", 0, 0, 0.3682], ["O", "2a", 0, 0, 0]], "relaxed_in": "r²SCAN+rVV10", "starting_structure": "a calculated one, made by putting other elements into a structure from the Materials Project or the Crystallography Open Database and relaxing it with the learned potential PET-OMat"}, "ground_state": {"method": "r²SCAN+rVV10", "program": "dft", "energy_above_hull_meV_per_atom": 0, "magnetic_order": "none"}, "notes_on_the_results": {"notes": ["The bands have a gap of 1.38 eV, against a gap of 1.46 eV without spin–orbit coupling.", "Within 0.3 eV of their bottom, the conduction bands have minima at the zone-boundary point k = (0, 0, 1) (one valley). Here k is in the reciprocal axes of the conventional cell. Valleys with a barrier of under 15 meV between them count as one. Where two bands cross, the interpolation can make the crossing look like a valley.", "The sums count the calculated bands' states within 1.2 eV of the band edges, with BoltzTraP2's limit on the Fermi function's argument (fd._FD_XMAX) set to 60. For the second set, our script finds the mean squared velocity at each energy in bins of 0.005 meV, on up to eight randomly shifted k-meshes.", "BoltzTraP2 interpolated the bands from 200 k-points that symmetry leaves distinct, and misses further points near the edges by about 1 meV. The crystal's lattice planes lie up to 8.0 Å apart, so each k-point near a band edge was put on a line of 12 across the zone, at right angles to those planes. As a check, the sums were repeated with lines of half as many, and with a Fourier series that is smoother from one line to the next, each time with other random shifts. That changes the given tables of Seebeck coefficients and conductivities by 1% or less, with a coefficient's size taken as at least 86 μV/K and at most 500.", "The undoped values hang on the gap, and the coefficient above all on the assumption that electrons and holes have the same relaxation time. At 900 K they hold only for a perfect crystal, since a real one's defects can outnumber so few carriers. At 300 and 600 K so few carriers cross the gap that they aren't given.", "A null Seebeck coefficient at one doping is where the Fermi level would lie over 0.5 eV beyond the gap, which wasn't calculated."]}, "run_times": {"this_property": ["r²SCAN single point, 2 runs (7 atoms): 7 s (75 k-points) and 9 s (243 k-points) on 4 vCPUs (AMD EPYC).", "r²SCAN single point with band energies, 6 runs (7 atoms, 75 k-points): from 5 s (bands at 6 k-points) to 16 s (bands at 55 k-points) on 4 vCPUs (AMD EPYC), summing to 50 s.", "r²SCAN+SOC single point with band energies, 3 runs (7 atoms, 75 k-points): from 7 s (bands at 30 k-points) to 12 s (bands at 43 k-points) on 16 vCPUs (AMD EPYC), summing to 30 s.", "r²SCAN+SOC single point with band energies (7 atoms, 75 k-points, bands at 120 k-points): 75 s on 4 vCPUs (Intel Xeon).", "BoltzTraP2, band interpolation and Boltzmann transport, 3 runs (7 atoms, 8 bands): from 29 s to 32 s (both of those: 200 irreducible k-points) on 4 vCPUs (AMD EPYC), summing to 92 s.", "BoltzTraP2, band interpolation and search for valleys (7 atoms, 8 bands, 86 irreducible k-points): 2 s on 4 vCPUs (Intel Xeon).", "Together these used 24 vCPU-minutes."]}}